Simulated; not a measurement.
{"formula": "Mg6AgGa", "space_group": "I4/mmm", "property": "orbital make-up of the electronic states", "method": {"name": "r²SCAN, with Löwdin's projections of the states", "program": "our DFT code", "known_error": "In our tests on 61 crystals, our DFT code and VASP agreed within 0.05 eV on a centre and 1 point on a share nine times in ten, but another choice of orbitals often changes a share by 10 to 60% of itself, and typically moves a centre by 0.1 eV, or by 0.3 for an early metal's d and 0.7 for a metal's p."}, "notes": ["Our DFT code projects the states on free atoms' orbitals, made orthogonal by Löwdin's method, and our own script averages over energy, so counts and shares are approximate.", "A shell's centre is the mean energy of the middle 80% of its filled states, over all its element's atoms, and its marks are the means around their 10% and 90% points. Its count includes its share of the bonds, so a formally empty shell has one too.", "Energies are from the Fermi level, and states are counted down to −12 eV, or −17 for Ga 4s and Ga 4p. A shell may have gaps between its marks, so its centre is a mean and needn't be a level. Weight in a distant band can pull a mark far out, and the centre too.", "Densities of states are of both spins, and are converged to about 5%, except beside narrow peaks and in dips. Those at the Fermi level are averaged over about 0.1 eV, so beside a steep edge they take in its tail."], "caution": "Some of these results are doubtful; see the notes after them.", "values": {"filled_shells": {"Ag 4d": {"electrons_per_atom": 9.9, "centre_eV": -5.57, "lower_mark_eV": -5.9, "upper_mark_eV": -4.8}, "Ga 4s": {"electrons_per_atom": 1.7, "centre_eV": -6.31, "lower_mark_eV": -8.4, "upper_mark_eV": -2.0}, "Ga 4p": {"electrons_per_atom": 3.6, "centre_eV": -2.79, "lower_mark_eV": -5.8, "upper_mark_eV": -0.7}}, "states_at_the_fermi_level_per_eV_per_atom": 0.33, "mean_states_per_eV_per_atom_in_ranges_from_the_fermi_level": {"−1.5 to 0 eV": 0.33, "−0.3 to 0 eV": 0.35, "0 to 0.3 eV": 0.35, "0 to 1.5 eV": 0.4}, "shares_at_the_fermi_level_percent": {"Ga 4p": 17, "Ga 4s": 2, "Ag 4d": 2, "the rest": 79}, "states_at_the_fermi_level_per_eV_per_atom_of_its_element": {"Ag 4d": 0.041, "Ga 4s": 0.066, "Ga 4p": 0.46}}, "structure": {"cell": {"a": 4.537, "c": 15.947}, "sites": [["Mg", "4e", 0, 0, 0.2492], ["Mg", "8g", 0, 0.5, 0.1102], ["Ag", "2a", 0, 0, 0], ["Ga", "2b", 0, 0, 0.5]], "relaxed_in": "r²SCAN", "starting_structure": "a calculated one from the Alexandria database"}, "ground_state": {"method": "r²SCAN", "program": "our DFT code", "energy_above_hull_meV_per_atom": 61, "magnetic_order": "none"}, "notes_on_the_results": {"notes": ["Within 1.5 eV of the Fermi level the density of states, per eV and atom and averaged over about 0.1 eV, is highest (0.47) at +1.10 eV. Within 1.5 eV of the Fermi level it is lowest (0.30) at −0.60 eV.", "The rest of the states lies in shells that aren't named, such as most elements' outer s, or in no orbital, as between the atoms. At the Fermi level it is so large that the named shells are a poor description. Most metals' empty p shells aren't projected on, so their neighbours' counts and shares take in part of that weight."]}, "run_times": {"this_property": ["Our DFT code, r²SCAN single point with density of states (8 atoms, 8×8×8 k-mesh, 15×15×15 k-mesh for the density of states): 14 s on 16 vCPUs (AMD EPYC)."]}}